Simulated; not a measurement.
{"stack_from_the_bottom_up": "Si-terminated CoSi2(111) | about 7.5 S atoms per nm² | Si-terminated CoSi2(111)", "subject": "The electrical resistance and the adhesion of a join that holds foreign atoms, such as an etch, a precursor or the air leaves, as at the floor of a via in a chip's wiring.", "series": ["Conductors on both sides of about 7.5 S atoms per nm² (what changes is the conductor)", "About 7.5 foreign atoms per nm² between two crystals of Si-terminated CoSi2(111) (what changes is their element)"], "method": {"structure": "Plane-wave PAW r²SCAN in our DFT code, at 0 K, with a smooth cutoff centred on 510 eV and no spin–orbit coupling. The slab has 125 atoms and 61 Å², with vacuum beyond it and a dipole correction. Its crystals share one plane lattice, at which each bulk was relaxed along the normal. Each lead's outer planes keep that bulk's spacing, and the upper ones move as one block. The rest was relaxed with 14 k-points in the plane and 0.2 eV of Gaussian smearing, without spin.", "search": "The learned potentials PET-MAD-XS and PET-MAD proposed forms, in 1,170 relaxations and short anneals. Those varied each crystal's translation and twin, the foreign atoms' places, those of a compound's unlike atoms, and the number of each lead's atoms at its face (by whole formula units), which come from or go to its bulk. 4 of 4 independent searches ended within 0.01 J/m² of PET-MAD's lowest. r²SCAN relaxed 13 forms, and the lowest that kept both leads' crystals whole is given, whose start PET-MAD had put 0.01 J/m² over its own. The faces, their orientation and the repeat were chosen, and the foreign atoms were kept at the join and from forming a gas's molecules, so their loss wasn't tried.", "resistance": "Landauer transmission at zero bias between two semi-infinite perfect crystals, from plane-wave PAW DFT in our DFT code, in r²SCAN, PBEsol and LAK (the meta-GGA of Lebeda, Aschebrock and Kümmel), all on one structure. The junction's potential comes from a slab of 215 atoms, with about 15 Å or more of each crystal, k-points that span 38 Å or more, a Gaussian smearing of 0.1 eV and no search for lower electronic states. Each crystal's potential comes from a bulk run of its own. The plane waves fade out smoothly around 510 eV in r²SCAN, 390 eV in PBEsol and 570 eV in LAK. The conductance per area, G, is averaged over the electrons' energies at 300 K, with the atoms at rest, and is summed over 82 inequivalent k-points in r²SCAN, on a fixed mesh of 16×10. With G₁ and G₂ the perfect crystals' ballistic conductances, the specific resistance is 1/G − (1/G₁ + 1/G₂)/2, a formula that takes the arriving electrons' directions to be randomised. 1 fΩ m² is 10⁻¹⁵ Ω m².", "adhesion": "The work of separation is the least that was found for a cut at the join, with the foreign atoms free to take any place on either face, so a fast crack may need more. The leads' atoms only relax after each such move, though that can rebuild a face. None comes from or goes to the bulk on parting, so the faces keep any vacancies of the join. The potentials relaxed 700 partings, and r²SCAN their best 6. Those came from two independent searches, whose works agreed within 0.01 J/m². They tried other places for the foreign atoms only in cuts that ran among them or within about a plane of the nearest, though then from any depth, and only relaxed the other cuts. Each half keeps the stack's plane lattice, and was shaken and relaxed by r²SCAN, with no other search for reconstructions. The energies are single points with 28 k-points and 0.15 eV of smearing, extrapolated to none, each with a search for lower electronic states, which tries other magnetic orders in r²SCAN only. PBEsol and RPBE use r²SCAN's structures, scaled evenly to their own mean volume of the two leads."}, "checks_and_errors": {"resistance": "This method missed its lab check. On sharp joins of 27 pairs of elemental metals, the main method differed from the resistances measured in cold, mostly sputtered multilayers by a factor of 1.8 on average, with 16 too high, and several off by over threefold. A magnet counted by a quarter of the sum of its two spins' resistances. Without the 4 pairs that mix most in those samples the mean factor was 1.6. Where two pairs' measurements differ by over 75%, it ordered them rightly 83% of the time. Through a layer of h-BN it was many orders of magnitude under the one measurement, whose transferred sheet may not have been in clean contact. We found no usable measurement for a conducting liner, a residue or a compound's join. As a second code, SIESTA with TBtrans repeated 88 of our smaller junctions in PBEsol, on the same structures and by the same formula. Of those, 53 had a liner or residue, and 81 were drawn at random. It gave no result on 2 more. It hadn't finished 2 more. Our DFT code's whole resistance differed from SIESTA's by a median 1.9%, and by at most 17%.", "adhesion": "Works of adhesion missed our lab check, on 12 similar pairs, nearly all with Cu. Clean cells at 0 K differed from the measurements, most of which were made hot, by 99% of their size on average (10 too high).", "our_tests_of_these_stacks": "In 12 stacks, longer leads with refined k-points moved the resistance by under 4%, but by 9% through graphene. In eight, denser k-points moved the work by under 1%. The structure is far less sure. Nearly tied forms have differed twofold in resistance. In ten such joins a repeat of 1.6 to 2 times the area, with nearly the same amount, changed the resistance by a median 11% and by up to 33%. It changed the work by a median 11% and by up to 43%, except that the weakest join's doubled. Those changes include any misses of the searches. In 12 drawn at random, a search of twice the effort from another seed ended over 0.01 J/m² lower twice and higher twice, by up to 0.09 J/m² (about 4% of a typical work). ", "limits": "A join with foreign atoms is in the lowest form that was found with the conductors' faces free to rearrange, and not as a process would leave it. Leads of one conductor are aligned or twinned, so their clean join has no ordinary grain boundary and little or no resistance, whereas two conductors' has its own. The repeat is too small for wide islands. Semilocal functionals can make an oxide or a halide conduct too well."}, "layers_in_r²SCAN": {"lower CoSi2": {"crystal": "fluorite", "surface_cells": 5, "principal_strains_in_the_plane_percent": [0.0, 0.0], "strain_along_the_normal_percent": 0.0}, "S": {"atoms": {"S": 5}, "atoms_per_nm2": 8.2, "range_of_their_heights_A": 0.0}, "upper CoSi2": {"crystal": "fluorite", "surface_cells": 5, "principal_strains_in_the_plane_percent": [0.0, 0.0], "strain_along_the_normal_percent": 0.0, "least_angle_between_its_closest_rows_and_those_of_the_crystal_below_deg": 0, "orientation": "the lower lead's"}, "the_conductor's_atoms_at_the_join_beyond_two_perfect_faces": 0}, "resistance": {"by_method": {"r²SCAN": {"specific_resistance_fOhm_m2": 5.36, "conductance_per_fOhm_m2": 0.1524, "perfect_crystal's_ballistic_conductance_per_fOhm_m2": 0.828, "percent_of_channels_reflected": 81.6, "change_in_the_resistance_on_every_other_k_point_percent": -0.2}, "PBEsol": {"specific_resistance_fOhm_m2": 4.44, "conductance_per_fOhm_m2": 0.1773, "perfect_crystal's_ballistic_conductance_per_fOhm_m2": 0.836, "percent_of_channels_reflected": 78.8, "change_in_the_resistance_on_every_other_k_point_percent": -0.1}, "LAK": {"specific_resistance_fOhm_m2": 6.2, "conductance_per_fOhm_m2": 0.1348, "perfect_crystal's_ballistic_conductance_per_fOhm_m2": 0.821, "percent_of_channels_reflected": 83.6, "change_in_the_resistance_on_every_other_k_point_percent": -0.3}}, "range_across_methods_as_percent_of_their_mean": 33.0, "what_it_adds_to_a_via_of_10_by_10_nm_in_r²SCAN_ohm": 53.6}, "adhesion": {"the weakest cut": {"work_of_separation_J_m2": {"r²SCAN": 0.98, "PBEsol": 1.1, "RPBE": 0.42}, "S_atoms_on_each_half": {"lower": 2, "upper": 3}, "outer_layers_of_each_relaxed_half_ending_at_its_face": {"lower": "5 Si / 5 Co / 5 Si / 2 S", "upper": "5 Si / 5 Co + 5 Si (over 0.9 Å) / 3 S"}, "work_functions_of_the_parted_faces_in_r²SCAN_eV": {"lower half": 5.27, "upper half": 5.54}}}, "other_low_forms": [{"r²SCAN_energy_over_the_given_form_J_m2": 0.13, "r²SCAN_specific_resistance_fOhm_m2": 4.15}], "with_copper_for_comparison": {"Cu(111) | about 7.5 S atoms per nm² | Cu(111)": {"specific_resistance_fOhm_m2": {"r²SCAN": 0.894, "PBEsol": 0.839, "LAK": 0.945}, "work_of_separation_J_m2": {"r²SCAN": 1.08, "PBEsol": 1.36, "RPBE": 0.44}, "notes": ["On parting, 6 Cu of the leads moved by over 1 Å (up to 2.5), and the work includes whatever that rebuilding gains."]}}, "bonds_and_charges_in_r²SCAN": {"S": {"its_atoms": {"S": {"atoms": 5, "mean_bader_charge_e": -1.18}}, "their_neighbours": {"S-Si": {"shortest_A": 2.21, "within_2.59_A": {"for_each_atom": 2.0, "mean_A": 2.21}}, "S-S": {"shortest_A": 3.76}, "S-Co": {"shortest_A": 2.34, "within_2.82_A": {"for_each_atom": 2.0, "mean_A": 2.34}}}, "the_leads'_atoms_that_it_touches_beyond_that_range": {"Si": {"atoms": 10, "mean_bader_charge_e": 0.96}, "Co": {"atoms": 10, "mean_bader_charge_e": -0.96}}}, "the leads' deeper relaxed planes": {"lower CoSi2": {"Si": {"atoms": 15, "mean_bader_charge_e": 0.59}, "Co": {"atoms": 5, "mean_bader_charge_e": -1.19}}, "upper CoSi2": {"Si": {"atoms": 15, "mean_bader_charge_e": 0.59}, "Co": {"atoms": 5, "mean_bader_charge_e": -1.19}}}, "net_bader_charge_e_per_nm2": {"S": -9.6}}, "notes": ["From the bottom up, the repeat's layers of atoms around the S are 5 Si / 5 Co + 5 Si / 5 S / 5 Co + 5 Si / 5 Si, with 1.1, 2.0, 2.0 and 1.1 Å between their mean heights. One plane there is crossed by no bond of under 2.65 Å between the leads' atoms."], "structure": {"about": "The relaxed slab. Its first 30 atoms and its next 30 are perfect crystal, which the lower and the upper lead continue.", "cell_A": [[6.5102, 0.0, 0.0], [-3.2551, 9.3966, 0.0], [0.0, 0.0, 40.0]], "atoms_A": [["Si", 2.17, 7.517, 11.103], ["Si", 5.425, 1.879, 11.103], ["Si", -1.085, 5.638, 11.103], ["Si", 2.17, 0.0, 11.103], ["Si", 2.17, 3.759, 11.103], ["Co", 1.085, 5.638, 10.336], ["Co", 4.34, 0.0, 10.336], ["Co", 4.34, 3.759, 10.336], ["Co", -2.17, 7.517, 10.336], ["Co", 1.085, 1.879, 10.336], ["Si", 3.255, 5.638, 9.569], ["Si", 0.0, 0.0, 9.569], ["Si", 0.0, 3.759, 9.569], ["Si", 0.0, 7.517, 9.569], ["Si", 3.255, 1.879, 9.569], ["Si", 4.34, 0.0, 8.034], ["Si", 4.34, 3.759, 8.034], ["Si", -2.17, 7.517, 8.034], ["Si", 1.085, 1.879, 8.034], ["Si", 1.085, 5.638, 8.034], ["Co", 0.0, 7.517, 7.267], ["Co", 3.255, 1.879, 7.267], ["Co", 3.255, 5.638, 7.267], ["Co", 0.0, 0.0, 7.267], ["Co", 0.0, 3.759, 7.267], ["Si", 2.17, 7.517, 6.5], ["Si", 5.425, 1.879, 6.5], ["Si", -1.085, 5.638, 6.5], ["Si", 2.17, 0.0, 6.5], ["Si", 2.17, 3.759, 6.5], ["Si", 0.774, 5.095, 26.305], ["Si", 0.774, 8.854, 26.305], ["Si", 4.029, 3.216, 26.305], ["Si", 4.029, 6.974, 26.305], ["Si", 0.774, 1.336, 26.305], ["Co", -1.396, 5.095, 27.072], ["Co", -1.396, 8.854, 27.072], ["Co", 1.859, 3.216, 27.072], ["Co", 1.859, 6.974, 27.072], ["Co", 5.114, 1.336, 27.072], ["Si", -0.311, 6.974, 27.839], ["Si", 2.944, 1.336, 27.839], ["Si", 2.944, 5.095, 27.839], ["Si", 2.944, 8.854, 27.839], ["Si", -0.311, 3.216, 27.839], ["Si", 1.859, 3.216, 29.374], ["Si", 1.859, 6.974, 29.374], ["Si", 5.114, 1.336, 29.374], ["Si", -1.396, 5.095, 29.374], ["Si", -1.396, 8.854, 29.374], ["Co", -0.311, 3.216, 30.141], ["Co", -0.311, 6.974, 30.141], ["Co", 2.944, 1.336, 30.141], ["Co", 2.944, 5.095, 30.141], ["Co", 2.944, 8.854, 30.141], ["Si", 0.774, 5.095, 30.908], ["Si", 0.774, 8.854, 30.908], ["Si", 4.029, 3.216, 30.908], ["Si", 4.029, 6.974, 30.908], ["Si", 0.774, 1.336, 30.908], ["Si", 4.337, 3.759, 16.985], ["Si", -2.173, 7.517, 16.985], ["Si", 1.082, 1.879, 16.985], ["Si", 1.082, 5.638, 16.985], ["Si", 4.337, 0.0, 16.985], ["Co", 3.245, 1.909, 16.512], ["Co", 3.245, 5.668, 16.512], ["Co", -0.01, 0.03, 16.512], ["Co", -0.01, 3.788, 16.512], ["Co", -0.01, 7.547, 16.512], ["Si", 5.437, 1.871, 15.668], ["Si", -1.074, 5.63, 15.668], ["Si", 2.182, -0.008, 15.668], ["Si", 2.182, 3.751, 15.668], ["Si", 2.182, 7.509, 15.668], ["Si", 3.254, 5.643, 14.158], ["Si", -0.001, 0.005, 14.158], ["Si", -0.001, 3.764, 14.158], ["Si", -0.001, 7.523, 14.158], ["Si", 3.254, 1.885, 14.158], ["Co", 2.17, 3.766, 13.422], ["Co", 2.17, 7.525, 13.422], ["Co", 5.425, 1.887, 13.422], ["Co", -1.085, 5.645, 13.422], ["Co", 2.17, 0.007, 13.422], ["Si", 4.341, 3.765, 12.629], ["Si", -2.169, 7.524, 12.629], ["Si", 1.086, 1.886, 12.629], ["Si", 1.086, 5.645, 12.629], ["Si", 4.341, 0.007, 12.629], ["Si", -1.399, 8.856, 20.422], ["Si", 1.856, 3.218, 20.422], ["Si", 1.856, 6.977, 20.422], ["Si", 5.111, 1.339, 20.422], ["Si", -1.399, 5.098, 20.422], ["Co", 2.912, 8.848, 20.895], ["Co", -0.343, 3.21, 20.895], ["Co", -0.343, 6.969, 20.895], ["Co", 2.912, 1.331, 20.895], ["Co", 2.912, 5.09, 20.895], ["Si", 0.785, 1.331, 21.741], ["Si", 0.785, 5.09, 21.741], ["Si", 0.785, 8.848, 21.741], ["Si", 4.041, 3.21, 21.741], ["Si", 4.041, 6.969, 21.741], ["Si", -0.315, 6.972, 23.25], ["Si", 2.94, 1.334, 23.25], ["Si", 2.94, 5.093, 23.25], ["Si", 2.94, 8.852, 23.25], ["Si", -0.315, 3.214, 23.25], ["Co", 4.022, 6.972, 23.986], ["Co", 0.767, 1.334, 23.986], ["Co", 0.767, 5.092, 23.986], ["Co", 0.767, 8.851, 23.985], ["Co", 4.022, 3.213, 23.986], ["Si", -1.404, 8.851, 24.78], ["Si", 1.851, 3.213, 24.78], ["Si", 1.851, 6.972, 24.78], ["Si", 5.106, 1.334, 24.78], ["Si", -1.404, 5.093, 24.78], ["S", 0.468, 3.127, 18.704], ["S", 3.724, 5.006, 18.704], ["S", -2.787, 8.765, 18.704], ["S", 0.468, 6.885, 18.704], ["S", 3.724, 1.247, 18.704]]}, "run_times": ["r²SCAN relaxation of a bulk crystal, in our DFT code (3 atoms): 5 s on 8 vCPUs (AMD EPYC).", "r²SCAN relaxation of the bulk crystals on their common plane lattice, in our DFT code (3 atoms): 11 s on 8 vCPUs (AMD EPYC).", "search for the stack's forms with the learned potentials PET-MAD-XS and PET-MAD, 4 runs (125 atoms): 1,642 to 3,921 s each on 16 vCPUs (AMD EPYC).", "r²SCAN relaxation of the stack, in our DFT code, 13 runs (122 to 131 atoms): 295 to 2,665 s each on 16 vCPUs (AMD EPYC, Intel Xeon).", "r²SCAN single point of a strained bulk crystal, in our DFT code (3 atoms): 13 s on 8 vCPUs (AMD EPYC).", "r²SCAN single point, in our DFT code, 2 runs (125 atoms): 51 to 57 s each on one H100.", "search for the weakest cut with the learned potentials PET-MAD-XS and PET-MAD, 2 runs (125 atoms): 213 to 259 s each on 16 vCPUs (AMD EPYC, Intel Xeon).", "r²SCAN relaxation of one of the parted halves, in our DFT code, 12 runs (61 to 64 atoms): 66 to 340 s each on 16 vCPUs (AMD EPYC, Intel Xeon).", "r²SCAN single point, in our DFT code, 2 runs (62 to 63 atoms): 963 to 1,001 s each on 16 vCPUs (Intel Xeon).", "PBEsol relaxation of a bulk crystal, in our DFT code (3 atoms): 8 s on 8 vCPUs (AMD EPYC).", "PBEsol single point, in our DFT code, 2 runs (62 to 63 atoms): 231 to 241 s each on 16 vCPUs (AMD EPYC).", "RPBE relaxation of a bulk crystal, in our DFT code (3 atoms): 11 s on 8 vCPUs (AMD EPYC).", "RPBE single point, in our DFT code, 2 runs (62 to 63 atoms): 422 to 758 s each on 16 vCPUs (Intel Xeon).", "PBEsol single point, in our DFT code (125 atoms): 34 s on one H100.", "RPBE single point, in our DFT code (125 atoms): 47 s on one H100.", "r²SCAN transmission in our DFT code, 2 runs (215 atoms): 72 to 90 s each on one H100.", "PBEsol transmission in our DFT code (215 atoms): 57 s on one H100.", "LAK transmission in our DFT code (215 atoms): 97 s on one H100."]}